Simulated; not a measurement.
{"formula": "Y3CoGa3Ge2", "space_group": "P-62m", "property": "Bader charges", "method": {"name": "r²SCAN, with Bader's analysis of the density", "program": "our DFT code", "known_error": "In our tests on over 100 crystals, our DFT code's and VASP's mean charges of an element differed by 0.01 e in the median, and by about 0.3 e at most, in perchlorates, where our DFT code's match a calculation with all the electrons."}, "notes": ["A Bader charge is not an oxidation state: in a salt it's usually smaller, and in an alloy it also counts how the atoms share the space.", "Our own script averages the atoms' charges, and gives any maximum of the density on a bond between two like atoms of a non-metal or metalloid to those atoms.", "Electrons between the atoms, as in an electride, count as an atom's unless the density has a maximum there.", "The remaining notes are on the crystal's structure and ground state.", "r²SCAN puts the magnetic metals Cr, Fe and Co too low in energy beside many of their compounds, so one that has been made can seem unstable, most of all where that element is among its competing phases."], "caution": "The crystal's structure or ground state is in some doubt; see the notes after the results.", "structure": {"cell": {"a": 6.935, "c": 4.12}, "sites": [["Y", "3f", 0.3987, 0, 0], ["Co", "1a", 0, 0, 0], ["Ga", "3g", 0.7734, 0, 0.5], ["Ge", "2d", "1/3", "2/3", 0.5]], "relaxed_in": "r²SCAN", "starting_structure": "a calculated one from the Alexandria database"}, "values": {"mean_charges_e": {"Y": 1.59, "Co": -0.82, "Ga": -0.28, "Ge": -1.55}, "mean_basin_volumes_Å3": {"Y": 15.6, "Co": 16.7, "Ga": 18.6, "Ge": 26.1}}, "ground_state": {"method": "r²SCAN", "program": "our DFT code", "energy_above_hull_meV_per_atom": 22, "magnetic_order": "antiferromagnetic", "kind_of_order_is_decided_in_this_method": false}, "notes_on_the_results": {"notes": ["The remaining notes are on the crystal's structure and ground state.", "The magnetic order is undecided, since the lowest states are too close to rank with confidence. DFT often gives a metal weak moments that the real one lacks, so this one's may not be real."]}, "run_times": {"this_property": ["Our DFT code, r²SCAN single point with Bader charges (18 atoms, 294 k-points, spin-polarised): 46 s on 16 vCPUs (AMD EPYC)."]}}